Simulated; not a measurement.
{"film": "amorphous Sn–Zn oxide (Sn:Zn = 1:2)", "defect": "one added H", "series": "Added H atoms in amorphous Sn–Zn oxide (Sn:Zn = 1:2), from site to site", "method": "Plane-wave PAW DFT in our DFT code, at the one k-point (¼, ¼, ¼) and at the film's own fixed lattice. r²SCAN found the structures, with the middle of a smooth cutoff at 330 eV in the searches and then at 540 eV. HSE06, DD-PBE0 and HISS are single points at those structures, at 510 eV. DD-PBE0 has 1/ε∞ = 0.269 of exact exchange, by the film's calculated ε∞, and HISS is a double range-separated hybrid. An even number of electrons was relaxed without spin, and then tested for a lower magnetic state in r²SCAN, but in the hybrids only at saddles with a narrow gap. \"HSE06, relaxed\" is no single point, but has each structure converged again in HSE06. At each charge DFT relaxed starting structures about the site, and for a full shell that stayed there a learned potential proposed more. The lowest form at the site was taken, which needn't be the lowest in the cell. Where hops were searched, it then settled, step by step, into any lower minimum that it reaches with its electrons kept, either over less than 0.2 eV or, if that minimum is no hop away, by a way no higher than its lowest hop. Values are for the settled form unless they say otherwise. H was searched throughout one sphere, of radius 3.5 Å about an O, so its forms lie at different places. At +1 it's a hydroxyl. At −1 it was searched as H⁻ on metal, and separately as a hydroxyl beside two electrons that metals trap within 4.2 Å of the H, and a level takes the lower of those in each method unless it says otherwise. That second search mostly began by drawing two metals together as the O between them made way, or by making room for a lone pair on any Sn, Sb or Ge. It had no learned potential, hops or settling, so how fast its form arises is unknown, and charge 0 wasn't started from it. A hop moves an O or H by over 1.5 Å to another site, or changes what an H is bonded to. It keeps any trapped electrons at every minimum and saddle on its way, and in r²SCAN has a barrier back of at least 0.15 eV. Its barrier is r²SCAN's highest saddle over the start, with no zero-point energy or correction for images. Where it has several, those within 0.1 eV of that one were tested too, and some lower ones, as where its prefactor is large. Its rate adds the waiting time over any of them that lengthens the wait by a quarter or more in some method. An untested one may still be the slowest. A rate is along that one way, and counts no time in any minimum but the start. A hop's end may fall further. A single hop may be undone, so these aren't the activation energies of diffusion. Climbing-image nudged elastic bands (NEBs) ran towards the likeliest neighbouring minima. A saddle was sought at each hump, and any that converged was relaxed down both sides, until saddles, or NEBs with no hump, joined the two ends, or a few rounds had run. The lowest hops found are given, with each sort of end in turn. Rates are from harmonic transition-state theory with quantum modes and no thermal expansion, times Skodje and Truhlar's tunnelling factor for a parabolic barrier. A prefactor is one saddle's rate divided by exp(−barrier/kT), so it includes the zero-point energy, which the barrier leaves out. Every method's rate has r²SCAN's prefactor, in which any other mode within 15 cm⁻¹ of zero counts as 15. The modes are the whole cell's, at the lower cutoff. Structures and charges are r²SCAN's. A metal counts as bonded to O and to H within 2.6 and 2.35 Å for Sn and 2.5 and 2.25 Å for Zn. A bond to O is broken or made if it passes that by 0.15 Å on both sides. Coordinates are in Å from the O, the vacant site, the H or the middle of two H.", "film's_making": "The film is modelled by 6 cubic and periodic cells of 154 atoms, with no surface and no hydrogen of their own. They're fully oxidised (Sn at +4, Zn at +2), so no cation dopes them, and they have no carriers. A learned potential cooled each from a melt, at 30 K/ps from 1,900 to 700 K, at no pressure. Its cations began mixed at random, and cells so small can't show whether they would separate. 1 more of this film's cells was dropped for beginning to crystallise. r²SCAN relaxed the cells to zero pressure, though a cube keeps a shear stress, mostly of 1 to 2 GPa, and aged them: it put a vacancy (neutral, and +2) or a proton at each O, or a hydride beside each metal atom, relaxed, undid that and relaxed again, and kept forms that were over 0.04 eV lower with no O–O or metal–metal bond. A wider search can still find lower ones. A sputtered or ALD film isn't made so, and its structure may differ.", "known_errors": "A random sample of defects was repeated, across some tens of amorphous oxides of In or Sn with various other cations. At the same structures, 55 r²SCAN barriers differed in VASP by 0.04 eV (root mean square; 5% of their mean). Against the RPA at the same structures, 227 barriers differed by 14% of their mean in r²SCAN, 8% in HSE06, 7% in DD-PBE0 and 18% in HISS (root mean squares). On average r²SCAN's were 7% lower, and HISS's 7% higher. The following tests are of the same methods in amorphous In–Ga–Zn oxides, and not in this film. At 34 sites r²SCAN's search was repeated with twice the effort and another seed. Of their 50 lowest barriers, 37 stayed within 0.05 eV. The rest moved by a median of 24%, and three several-fold, mostly as the defect began in another form. At the full cutoff and with opposite finite differences, 12 hops' r²SCAN prefactors moved by 0.08 of a decade (root mean square; 20%), but the harmonic approximation itself wasn't tested. Converged again in cells eight times as large, in r²SCAN at the lower cutoff, 61 barriers moved by 0.10 eV (root mean square; 12% of their mean), and most where the defect rearranges the film widely. Nine more had saddles whose filled level lay over r²SCAN's conduction edge or within 0.3 eV of it, and at least four of those ionised. Even with their electrons kept at the defect, the nine fell by 25% on average (17% in HSE06 at those structures), and two by over 75%. ", "lab_check": "Nothing that this method gives for defects in this film has been checked against measurements. Against six measured amorphous oxides with Sn or Mg, HSE06's gaps were on average 31% too narrow, and HISS's and DD-PBE0's 12 and 15% off (root mean squares). What follows is of the same method in oxides of In, Ga and Zn alone. We found no measurement of single hops in a film, or of H⁻'s, so only H⁺'s long-range diffusion was tested. For H⁺ in crystalline In₂O₃, HSE06's diffusivity at 450 °C was 6 times the measured one, within our bar of 30 times, but its activation energy was 44% (0.21 eV) too high, which misses our bar of 25%. In amorphous InGaZnO₄, HSE06's diffusivity (a geometric mean of eight cells) was off from four measured ones by a factor of 12 (from the logarithms' root mean square), within the bar of 30, being about 12 times too low at 100 °C and 19 times too high at 400. Its activation energy was 54% (0.44 eV) over the slope through those four, which misses the bar of 25%, and the other methods' were 46 to 68% over. The search was widened after the first comparison, in which HSE06 had a factor of 14 and 61%. The four are from one study, by way of a later paper's figure, of films rich in H whose ratio we took to be 1:1:1, and don't lie on one line: deuterium's slope up to 200 °C is 0.89 eV, and H's from 300 °C is 1.29. In crystalline ZnO, where we set no bar as measured slopes disagree, HSE06's diffusivity at 300 °C was about 85 times two measured ones, which traps may lower. Models of films' anneals and transistors' drift that were built on like calculations have missed their tests against measurements.", "cell": {"atoms": "Sn22 Zn44 O88", "side_Å": 12.43, "film's_density_g/cm³": 5.98}, "site": "cell 3, site 112, an O that was chosen at random, apart from its cell's others", "charges": [{"charge": "+1", "start": {"hydrogen_is": "a hydroxyl", "hydrogen": [{"nearest_O_Å": 1.027, "next_O_Å": 1.53, "between_those_O_Å": 2.54, "nearest_O's_metals": "Zn at 1.92 Å (4 O), Sn at 2.01 Å (6 O)", "Bader_charge_e": 0.65}]}, "search": "37 relaxations at neighbouring places, 46 NEBs and 53 saddles", "hops": [{"hop": "the proton moves to another O", "saddles_on_the_way": 3, "H_moves_Å": [2.36], "film's_change": {"furthest_move": "Zn by 1.75 Å", "move_over_0.5_Å": "3 Zn and 1 O", "bonds_broken": "5 Zn–O", "bonds_made": "4 Zn–O"}, "saddle": {"its_unstable_mode_moves_most": "H", "hydrogen": [{"nearest_O_Å": 1.216, "next_O_Å": 1.27, "between_those_O_Å": 2.48, "nearest_O's_metals": "Zn at 1.96 Å (4 O), Zn at 2.02 Å (4 O), Sn at 2.10 Å (6 O)", "Bader_charge_e": 0.61}], "atoms_within_3.5_Å_of_the_moving_H_xyz": "H 0.00 0.00 0.00; O -0.66 -0.59 -0.83; O 0.66 0.76 0.77; Zn 2.19 -0.30 -0.18; Zn -2.12 -1.20 0.33; O -2.03 0.77 1.21; Sn -0.63 2.31 0.79; Zn -1.36 0.88 -2.03; O 1.88 -1.68 1.12; O 1.92 -0.81 -2.07; Sn 0.12 -1.80 -2.36; O -1.28 2.54 -1.14; Zn 0.34 -2.41 2.06; Zn 1.80 0.84 2.62; O 1.73 1.88 -2.16; O -1.59 -2.64 1.42; Zn -1.74 -0.17 2.97; O -0.13 0.12 -3.45", "imaginary_wavenumber_cm⁻¹": 1004}, "end": {"hydrogen_is": "a hydroxyl", "hydrogen": [{"nearest_O_Å": 0.972, "next_O_Å": 2.3, "between_those_O_Å": 2.74, "nearest_O's_metals": "Sn at 2.08 Å (5 O), Zn at 2.12 Å (4 O), Zn at 2.21 Å (4 O)", "Bader_charge_e": 0.59}]}, "end_over_the_start_eV": {"r²SCAN": 0.38, "HSE06": 0.47, "DD-PBE0": 0.49, "HISS": 0.59, "HSE06, relaxed": 0.48}, "barrier_eV": {"r²SCAN": 0.75, "HSE06": 0.87, "DD-PBE0": 0.9, "HISS": 1.1, "HSE06, relaxed": 0.87}, "barrier's_range_across_methods": {"eV": 0.35, "percent_of_their_mean": 39}, "repeats": [{"method": "Exact exchange with RPA correlation in our DFT code, on r²SCAN's orbitals, with a screening cutoff of 200 eV and at the same k-point and structures. The program warns of so coarse a mesh, but in one InGaZnO₄ cell a 2×2×2 one moved a level and two barriers by under 0.01 eV (about 1% of a barrier).", "barrier_eV": 0.84}], "zero-point_change_eV": -0.17, "other_saddles_that_slow_it": [{"over_r²SCAN's_highest_eV": {"r²SCAN": -0.13, "HSE06": -0.19, "DD-PBE0": -0.21, "HISS": -0.29}, "imaginary_wavenumber_cm⁻¹": 51, "zero-point_change_eV": -0.02, "prefactor_THz": {"100 °C": 17.0, "250 °C": 21.0, "400 °C": 24.0}}, {"over_r²SCAN's_highest_eV": {"r²SCAN": -0.14, "HSE06": -0.2, "DD-PBE0": -0.22, "HISS": -0.3}, "imaginary_wavenumber_cm⁻¹": 41, "zero-point_change_eV": -0.02, "prefactor_THz": {"100 °C": 18.0, "250 °C": 21.0, "400 °C": 23.0}}], "rates": {"100 °C": {"prefactor_THz": 5000.0, "log10_of_the_rate_per_second": {"r²SCAN": 4.6, "HSE06": 3.6, "DD-PBE0": 3.3, "HISS": 0.9, "HSE06, relaxed": 3.5}, "range_in_decades": 3.7, "H's_rate_over_D's": 0.9}, "250 °C": {"prefactor_THz": 1900.0, "log10_of_the_rate_per_second": {"r²SCAN": 7.1, "HSE06": 6.3, "DD-PBE0": 6.2, "HISS": 4.6, "HSE06, relaxed": 6.3}, "range_in_decades": 2.4, "H's_rate_over_D's": 0.9}, "400 °C": {"prefactor_THz": 1200.0, "log10_of_the_rate_per_second": {"r²SCAN": 8.4, "HSE06": 7.9, "DD-PBE0": 7.8, "HISS": 6.7, "HSE06, relaxed": 7.9}, "range_in_decades": 1.8, "H's_rate_over_D's": 0.9}}, "notes": ["Its prefactor is unusually large, as the modes are much softer at the saddle. The harmonic rate may be too high.", "Its rates, and H's over D's (in r²SCAN), count the other saddles given too, while the barrier and the prefactor beside them are those of r²SCAN's highest alone. A height over it is from single points at both saddles, as the search left them, with spin tested only at a narrow gap. Relaxed HSE06 takes HSE06's."]}, {"hop": "the proton moves to another O", "saddles_on_the_way": 2, "H_moves_Å": [2.83], "film's_change": {"furthest_move": "Zn by 1.78 Å", "move_over_0.5_Å": "4 Zn and 2 O", "bonds_broken": "1 Sn–O and 5 Zn–O", "bonds_made": "5 Zn–O"}, "saddle": {"its_unstable_mode_moves_most": "H", "hydrogen": [{"nearest_O_Å": 1.175, "next_O_Å": 1.28, "between_those_O_Å": 2.39, "nearest_O's_metals": "Zn at 1.96 Å (4 O), Sn at 2.03 Å (6 O), Zn at 2.29 Å (5 O)", "Bader_charge_e": 0.6}], "atoms_within_3.5_Å_of_the_moving_H_xyz": "H 0.00 0.00 0.00; O 1.12 0.36 0.00; O -1.18 -0.07 0.49; Zn 0.02 0.16 2.00; Zn -1.87 1.21 -0.78; Zn 0.94 2.11 -0.87; Zn -1.93 -1.89 0.51; Sn 2.39 -0.55 -1.30; O -0.29 -2.76 -0.27; O -0.63 1.92 -2.07; O -1.63 -0.89 -2.22; O 0.92 -0.80 -2.69; O 0.80 -1.43 2.60; Zn 1.15 -2.64 1.11; O 0.34 2.16 2.37; O 2.62 -2.17 -0.12; Sn -0.35 -2.44 -2.38; O -1.70 2.99 0.42; O 2.17 1.43 -2.34", "imaginary_wavenumber_cm⁻¹": 795}, "end": {"hydrogen_is": "a hydroxyl", "hydrogen": [{"nearest_O_Å": 1.004, "next_O_Å": 1.66, "between_those_O_Å": 2.59, "nearest_O's_metals": "Zn at 1.97 Å (4 O), Zn at 2.05 Å (4 O), Zn at 2.08 Å (4 O)", "Bader_charge_e": 0.61}]}, "end_over_the_start_eV": {"r²SCAN": 0.42, "HSE06": 0.46, "DD-PBE0": 0.47, "HISS": 0.53, "HSE06, relaxed": 0.46}, "barrier_eV": {"r²SCAN": 1.16, "HSE06": 1.25, "DD-PBE0": 1.28, "HISS": 1.44, "HSE06, relaxed": 1.25}, "barrier's_range_across_methods": {"eV": 0.28, "percent_of_their_mean": 22}, "zero-point_change_eV": -0.12, "rates": {"100 °C": {"prefactor_THz": 260.0, "log10_of_the_rate_per_second": {"r²SCAN": -1.3, "HSE06": -2.4, "DD-PBE0": -2.8, "HISS": -5.0, "HSE06, relaxed": -2.4}, "range_in_decades": 3.7, "H's_rate_over_D's": 2.9}, "250 °C": {"prefactor_THz": 100.0, "log10_of_the_rate_per_second": {"r²SCAN": 2.8, "HSE06": 2.0, "DD-PBE0": 1.7, "HISS": 0.2, "HSE06, relaxed": 2.0}, "range_in_decades": 2.7, "H's_rate_over_D's": 2.1}, "400 °C": {"prefactor_THz": 66.0, "log10_of_the_rate_per_second": {"r²SCAN": 5.1, "HSE06": 4.5, "DD-PBE0": 4.3, "HISS": 3.1, "HSE06, relaxed": 4.5}, "range_in_decades": 2.1, "H's_rate_over_D's": 1.8}}}, {"hop": "the proton moves to another O", "saddles_on_the_way": 3, "H_moves_Å": [1.65], "film's_change": {"furthest_move": "Zn by 1.69 Å", "move_over_0.5_Å": "3 Zn and 1 O", "bonds_broken": "5 Zn–O", "bonds_made": "4 Zn–O"}, "saddle": {"its_unstable_mode_moves_most": "H", "hydrogen": [{"nearest_O_Å": 1.178, "next_O_Å": 1.29, "between_those_O_Å": 2.45, "nearest_O's_metals": "Zn at 1.99 Å (4 O), Zn at 2.02 Å (4 O), Sn at 2.12 Å (6 O)", "Bader_charge_e": 0.62}], "atoms_within_3.5_Å_of_the_moving_H_xyz": "H 0.00 0.00 0.00; O 0.20 -0.61 -0.99; O -0.52 0.72 0.94; Zn -1.09 -1.88 -0.15; Zn -0.19 1.00 -2.14; Sn 0.81 2.37 0.71; O 2.26 1.07 0.91; Zn -0.44 -0.23 2.74; O 0.08 2.61 -1.20; Sn -2.71 0.78 0.92; O -0.27 -2.65 1.35; O -2.79 -1.06 -0.30; Sn 1.35 -1.68 -2.41; O -2.71 1.74 -0.86; Zn 3.33 -0.11 -0.20; Zn 1.65 -2.33 1.97", "imaginary_wavenumber_cm⁻¹": 894}, "end": {"hydrogen_is": "a hydroxyl", "hydrogen": [{"nearest_O_Å": 0.995, "next_O_Å": 1.74, "between_those_O_Å": 2.71, "nearest_O's_metals": "Zn at 2.10 Å (4 O), Sn at 2.19 Å (5 O), Sn at 2.25 Å (6 O)", "Bader_charge_e": 0.61}]}, "end_over_the_start_eV": {"r²SCAN": 0.94, "HSE06": 1.06, "DD-PBE0": 1.09, "HISS": 1.27, "HSE06, relaxed": 1.06}, "barrier_eV": {"r²SCAN": 1.2, "HSE06": 1.36, "DD-PBE0": 1.39, "HISS": 1.63, "HSE06, relaxed": 1.36}, "barrier's_range_across_methods": {"eV": 0.43, "percent_of_their_mean": 31}, "zero-point_change_eV": -0.18, "rates": {"100 °C": {"prefactor_THz": 8700.0, "log10_of_the_rate_per_second": {"r²SCAN": -0.3, "HSE06": -2.4, "DD-PBE0": -2.9, "HISS": -6.1, "HSE06, relaxed": -2.4}, "range_in_decades": 5.8, "H's_rate_over_D's": 3.1}, "250 °C": {"prefactor_THz": 2600.0, "log10_of_the_rate_per_second": {"r²SCAN": 3.8, "HSE06": 2.3, "DD-PBE0": 2.0, "HISS": -0.3, "HSE06, relaxed": 2.3}, "range_in_decades": 4.2, "H's_rate_over_D's": 2.3}, "400 °C": {"prefactor_THz": 1400.0, "log10_of_the_rate_per_second": {"r²SCAN": 6.2, "HSE06": 5.0, "DD-PBE0": 4.7, "HISS": 2.9, "HSE06, relaxed": 5.0}, "range_in_decades": 3.2, "H's_rate_over_D's": 1.9}}, "notes": ["Its prefactor is unusually large, as the modes are much softer at the saddle. The harmonic rate may be too high, or another of its saddles may limit it."]}]}, {"charge": "−1", "start": {"hydrogen_is": "H on metal", "hydrogen": [{"nearest_O_Å": 2.371, "its_metals": "Zn at 1.69 Å (3 O), Sn at 1.91 Å (5 O)", "Bader_charge_e": -0.44}]}, "search": "22 relaxations at neighbouring places, 17 NEBs and 22 saddles", "ionising": "It can give electrons to the conduction band, as it becomes a hydroxyl. In r²SCAN the lowest such way found has its top 0.85 eV over the start. That is only an upper bound, and has no rate, since the band lies well over its true edge at this k-point.", "hops": [{"hop": "H moves among the metals", "saddles_on_the_way": 1, "H_moves_Å": [2.58], "film's_change": {"furthest_move": "O by 1.03 Å", "move_over_0.5_Å": "1 O", "bonds_broken": "1 Zn–O", "bonds_made": "1 Zn–O"}, "saddle": {"its_unstable_mode_moves_most": "H", "hydrogen": [{"nearest_O_Å": 2.302, "its_metals": "Zn at 1.67 Å (3 O), Zn at 2.16 Å (4 O)", "Bader_charge_e": -0.45}], "atoms_within_3.5_Å_of_the_moving_H_xyz": "H 0.00 0.00 0.00; Zn 0.03 -1.51 -0.71; Zn -0.07 -0.52 2.10; O -1.79 -0.71 1.26; O 1.93 -0.81 -1.16; Zn 2.31 0.04 0.62; Zn 0.38 2.36 0.49; O -0.20 1.51 2.19; O -1.37 2.31 -0.46; Sn -2.62 0.79 0.30; O 1.79 1.98 -0.90; O -0.21 0.46 -2.80; O 1.73 -1.41 1.90; O -0.13 -3.05 0.52; Sn 1.77 0.72 -2.52; Zn -1.48 1.89 -2.40; O -0.09 -2.22 -2.61", "imaginary_wavenumber_cm⁻¹": 130}, "end": {"hydrogen_is": "H on metal", "hydrogen": [{"nearest_O_Å": 2.276, "its_metals": "Zn at 1.64 Å (4 O), Zn at 1.70 Å (4 O), Zn at 2.11 Å (4 O)", "Bader_charge_e": -0.43}]}, "end_over_the_start_eV": {"r²SCAN": 0.25, "HSE06": 0.23, "DD-PBE0": 0.23, "HISS": 0.25, "HSE06, relaxed": 0.23}, "barrier_eV": {"r²SCAN": 0.43, "HSE06": 0.4, "DD-PBE0": 0.41, "HISS": 0.46, "HSE06, relaxed": 0.41}, "barrier's_range_across_methods": {"eV": 0.06, "percent_of_their_mean": 14}, "repeats": [{"method": "Exact exchange with RPA correlation in our DFT code, on r²SCAN's orbitals, with a screening cutoff of 200 eV and at the same k-point and structures. The program warns of so coarse a mesh, but in one InGaZnO₄ cell a 2×2×2 one moved a level and two barriers by under 0.01 eV (about 1% of a barrier).", "barrier_eV": 0.42}], "zero-point_change_eV": -0.04, "rates": {"100 °C": {"prefactor_THz": 13.0, "log10_of_the_rate_per_second": {"r²SCAN": 7.4, "HSE06": 7.6, "DD-PBE0": 7.6, "HISS": 6.8, "HSE06, relaxed": 7.6}, "range_in_decades": 0.8, "H's_rate_over_D's": 1.3}, "250 °C": {"prefactor_THz": 10.0, "log10_of_the_rate_per_second": {"r²SCAN": 8.9, "HSE06": 9.1, "DD-PBE0": 9.1, "HISS": 8.5, "HSE06, relaxed": 9.1}, "range_in_decades": 0.6, "H's_rate_over_D's": 1.2}, "400 °C": {"prefactor_THz": 9.6, "log10_of_the_rate_per_second": {"r²SCAN": 9.8, "HSE06": 10.0, "DD-PBE0": 9.9, "HISS": 9.5, "HSE06, relaxed": 9.9}, "range_in_decades": 0.4, "H's_rate_over_D's": 1.2}}}, {"hop": "H moves among the metals", "saddles_on_the_way": 1, "H_moves_Å": [3.05], "film's_change": {"furthest_move": "O by 1.32 Å", "move_over_0.5_Å": "2 O and 1 Zn", "bonds_broken": "1 Sn–O and 2 Zn–O", "bonds_made": "4 Zn–O"}, "saddle": {"its_unstable_mode_moves_most": "O", "hydrogen": [{"nearest_O_Å": 2.292, "its_metals": "Sn at 1.74 Å (4 O), Zn at 1.89 Å (4 O)", "Bader_charge_e": -0.36}], "moving_O's_metals": "Zn at 1.87 Å (4 O), Zn at 1.89 Å (4 O), Zn at 1.93 Å (4 O)", "atoms_within_3.5_Å_of_the_moving_O_xyz": "O 0.00 0.00 0.00; Zn -0.04 -1.85 -0.30; Zn -1.77 0.61 0.25; Zn 1.83 0.57 -0.20; H 1.29 -1.60 1.01; Sn 0.98 -0.73 2.49; O 2.02 0.97 1.77; O -2.59 -1.09 1.01; O 0.57 3.05 -0.01; O -1.64 -2.24 -1.49; O 2.13 1.33 -1.99; O -2.71 0.87 -1.49; O -2.06 2.16 1.31; O 3.17 -0.85 -0.48; O 1.24 -2.68 -1.77; Zn 1.14 0.18 -3.25; Zn -2.22 -0.64 -2.60", "imaginary_wavenumber_cm⁻¹": 129}, "end": {"hydrogen_is": "H on metal", "hydrogen": [{"nearest_O_Å": 2.361, "its_metals": "Sn at 1.69 Å (4 O), Zn at 1.96 Å (4 O)", "Bader_charge_e": -0.33}]}, "end_over_the_start_eV": {"r²SCAN": -0.27, "HSE06": -0.28, "DD-PBE0": -0.28, "HISS": -0.32, "HSE06, relaxed": -0.29}, "barrier_eV": {"r²SCAN": 0.51, "HSE06": 0.54, "DD-PBE0": 0.54, "HISS": 0.59, "HSE06, relaxed": 0.54}, "barrier's_range_across_methods": {"eV": 0.08, "percent_of_their_mean": 15}, "zero-point_change_eV": 0.0, "rates": {"100 °C": {"prefactor_THz": 7.2, "log10_of_the_rate_per_second": {"r²SCAN": 6.0, "HSE06": 5.6, "DD-PBE0": 5.5, "HISS": 4.9, "HSE06, relaxed": 5.6}, "range_in_decades": 1.1, "H's_rate_over_D's": 0.9}, "250 °C": {"prefactor_THz": 7.9, "log10_of_the_rate_per_second": {"r²SCAN": 8.0, "HSE06": 7.7, "DD-PBE0": 7.7, "HISS": 7.2, "HSE06, relaxed": 7.7}, "range_in_decades": 0.8, "H's_rate_over_D's": 0.9}, "400 °C": {"prefactor_THz": 8.3, "log10_of_the_rate_per_second": {"r²SCAN": 9.1, "HSE06": 8.9, "DD-PBE0": 8.8, "HISS": 8.5, "HSE06, relaxed": 8.9}, "range_in_decades": 0.6, "H's_rate_over_D's": 1.0}}}]}], "note_on_the_runs": "A run of rough relaxations has up to four, with the time of all and the steps of the longest.", "run_times": ["rough r²SCAN relaxations of a search, in our DFT code, 16 runs (155 atoms): 222 to 1,387 s each on 4 vCPUs (AMD EPYC, Intel Xeon).", "rough r²SCAN bands, with their saddles and descents, in our DFT code, 63 runs (155 atoms): 168 to 5,536 s each on 4 vCPUs (AMD EPYC, Intel Xeon).", "r²SCAN saddle search and single point, in our DFT code, 6 runs (155 atoms): 247 to 1,074 s each on 8 vCPUs (AMD EPYC, Intel Xeon).", "single points in HSE06, DD-PBE0, HISS, with the search for lower states, in our DFT code, 10 runs (155 atoms): 37 to 62 s each on one H100.", "HSE06 saddle search and single point, in our DFT code, 5 runs (155 atoms): 28 to 33 s each on one H100.", "r²SCAN relaxation and single point, in our DFT code, 5 runs (155 atoms): 228 to 689 s each on 8 vCPUs (AMD EPYC, Intel Xeon).", "HSE06 relaxation and single point, in our DFT code, 5 runs (155 atoms): 21 to 38 s each on one H100.", "the whole cell's rough r²SCAN force constants, by finite differences, in our DFT code, 9 runs (155 atoms): 147 to 183 s each on one H100.", "single point with r²SCAN, then the RPA, in our DFT code, 4 runs (155 atoms): 74 to 82 s each on one H100.", "single points in r²SCAN, HSE06, DD-PBE0, HISS, with the search for lower states, in our DFT code, 3 runs (155 atoms): 41 to 51 s each on one H100."]}